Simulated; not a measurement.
{"formula": "SrBi2O6", "space_group": "P-31m", "property": "infrared spectrum", "method": {"name": "r²SCAN, from the harmonic vibrations at Γ and the Born charges", "program": "dft", "known_error": "In our tests of r²SCAN on 200 measured infrared and Raman lines of 41 crystals, half of the frequencies were within 1.6% and nine in ten within 7%, soft ones worst, but no intensity was compared with a measurement."}, "notes": ["By symmetry, the optical modes are 2A1g + 4Eg, seen in Raman spectra alone; 3A2u + 4Eu, seen in infrared spectra alone; and A1u + 2A2g, seen in neither.", "The lines are at their harmonic, transverse frequencies. Stability away from Γ wasn't calculated. Only some are described one by one, mostly the strongest. Intensities are areas, averaged over directions and for a mole of the formula as it's written. A relative one has the largest as 100, and is null where symmetry forbids the line. Brackets give the direction of the field that is absorbed. Only the main shares of the kinetic energy are given. A line with no motion named may still stretch bonds.", "The values leave out spin–orbit coupling.", "The remaining notes are on the crystal's structure and ground state.", "The gap in r²SCAN is typically 20 to 30% too narrow, by our tests."], "caution": "The crystal's structure or ground state is in some doubt; see the notes after the results.", "structure": {"cell": {"a": 5.571, "c": 5.368}, "sites": [["Sr", "1a", 0, 0, 0], ["Bi", "2d", "1/3", "2/3", 0.5], ["O", "6k", 0.3707, 0, 0.283]], "relaxed_in": "r²SCAN", "starting_structure": "a measured one from the Crystallography Open Database"}, "values": {"infrared_active_lines": 7, "strongest_line_cm-1": 440, "its_intensity_km_per_mol": 3025, "total_intensity_km_per_mol": 5337, "highest_polar_longitudinal_frequency_cm-1": 583, "lines": [{"frequency_cm-1": 84, "symmetry": "A2g", "relative_intensity": null, "raman_active": false, "kinetic_energy": "Bi 96%"}, {"frequency_cm-1": 121, "symmetry": "Eu (⊥ c)", "relative_intensity": 4, "raman_active": false, "kinetic_energy": "Sr 85%"}, {"frequency_cm-1": 122, "symmetry": "A2u (∥ c)", "relative_intensity": 5, "raman_active": false, "kinetic_energy": "Sr 69%, O 26%"}, {"frequency_cm-1": 237, "symmetry": "Eu (⊥ c)", "relative_intensity": 41, "raman_active": false, "kinetic_energy": "O 91%"}, {"frequency_cm-1": 440, "symmetry": "Eu (⊥ c)", "relative_intensity": 100, "raman_active": false, "kinetic_energy": "O 91%", "motion": "stretches Bi–O"}, {"frequency_cm-1": 487, "symmetry": "A2u (∥ c)", "relative_intensity": 27, "raman_active": false, "kinetic_energy": "O 85%, Bi 15%", "motion": "stretches Bi–O"}, {"frequency_cm-1": 577, "symmetry": "A1g", "relative_intensity": null, "raman_active": true, "kinetic_energy": "O 100%", "motion": "stretches Bi–O"}], "all_absorbing_lines_cm-1": [121, 122, 216, 237, 440, 483, 487], "their_relative_intensities": [4, 5, 0, 41, 100, 0, 27]}, "ground_state": {"method": "r²SCAN", "program": "dft", "energy_above_hull_meV_per_atom": 21, "magnetic_order": "none"}, "notes_on_the_results": {"notes": ["The Born charges, as means over directions and each element's atoms, are 2.74 for Sr, 4.38 for Bi and −1.91 for O.", "The remaining notes are on the crystal's structure and ground state.", "Learned potentials relaxed some other structures of this formula and put them higher, and DFT didn't calculate them, so one may still be lower."]}, "run_times": {"this_property": ["r²SCAN DFPT Γ-point phonons, permittivity and Born charges with their ground state (9 atoms, 5×5×5 k-mesh, 6×6×6 k-mesh for the field's response in a reduced basis): 83 s on 16 vCPUs (AMD EPYC)."]}}